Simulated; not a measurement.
{"formula": "C12H8N2NaO8P", "space_group": "P-1", "property": "band gap under pressure", "method": {"name": "r²SCAN+rVV10, from cells of slightly less and more volume with the shape and atoms relaxed, at 0 K", "program": "dft", "known_error": "In our tests of r²SCAN on nine mostly stiff crystals without moments, the gap's dE/d ln V was on average 1.0 eV from the measured one and its dE/dP 7 meV per GPa, though a soft crystal's error per GPa can be many times that."}, "notes": ["Its molecules, chains or layers are only weakly bound to one another, so the modulus, and any slope per GPa, is rough.", "The remaining notes are on the crystal's structure and ground state.", "The gap in r²SCAN+rVV10 is typically 20 to 30% too narrow, by our tests."], "caution": "Some of these results are doubtful; see the notes after them.", "values": {"gap_slope_with_pressure_meV_per_GPa": -38.3, "gap_slope_with_log_volume_eV": 0.72, "least_direct_gap_slope_with_log_volume_eV": 0.59, "hydrostatic_bulk_modulus_GPa": 18.8}, "structure": {"cell": {"a": 6.927, "b": 9.753, "c": 11.095, "alpha": 103.9, "beta": 106.55, "gamma": 106.21}, "sites": [["Na", "2i", 0.2433, 0.0916, 0.1086], ["C", "2i", 0.0061, 0.4217, 0.8445], ["C", "2i", 0.0171, 0.4305, 0.2994], ["C", "2i", 0.06, 0.5621, 0.8291], ["C", "2i", 0.1235, 0.7091, 0.267], ["C", "2i", 0.1454, 0.5633, 0.411], ["C", "2i", 0.1991, 0.7037, 0.3955], ["C", "2i", 0.252, 0.1558, 0.6024], ["C", "2i", 0.2847, 0.1022, 0.7099], ["C", "2i", 0.3407, 0.3093, 0.6249], ["C", "2i", 0.4098, 0.2028, 0.8414], ["C", "2i", 0.4626, 0.4089, 0.7563], ["C", "2i", 0.4977, 0.3564, 0.8636], ["P", "2i", 0.192, 0.8675, 0.7911], ["O", "2i", 0.0232, 0.7024, 0.6768], ["O", "2i", 0.0845, 0.9282, 0.8774], ["O", "2i", 0.1434, 0.8483, 0.1282], ["O", "2i", 0.1908, 0.9499, 0.6785], ["O", "2i", 0.2917, 0.9707, 0.3422], ["O", "2i", 0.3278, 0.3457, 0.1001], ["O", "2i", 0.4067, 0.8601, 0.851], ["O", "2i", 0.4626, 0.3833, 0.312], ["N", "2i", 0.1894, 0.8518, 0.2452], ["N", "2i", 0.4379, 0.4308, 0.2177], ["H", "2i", 0.062, 0.4107, 0.9419], ["H", "2i", 0.1567, 0.6651, 0.9155], ["H", "2i", 0.1606, 0.0756, 0.5015], ["H", "2i", 0.2063, 0.5546, 0.509], ["H", "2i", 0.3013, 0.807, 0.4806], ["H", "2i", 0.3187, 0.3511, 0.542], ["H", "2i", 0.4059, 0.5639, 0.0358], ["H", "2i", 0.4415, 0.1622, 0.925]], "relaxed_in": "r²SCAN+rVV10", "starting_structure": "a measured one from the Crystallography Open Database"}, "ground_state": {"method": "r²SCAN+rVV10", "program": "dft", "energy_above_hull_meV_per_atom": 414, "band_gap_eV": 2.67, "magnetic_order": "none"}, "notes_on_the_results": {"notes": ["With 2% less and more volume (steps of 0.02 in ln V), and the shape and atoms relaxed, the pressure changes by +0.41 and −0.34 GPa, which is a bulk modulus of 18.8 GPa. Each 1% of volume changes a by 0.31%, b by 0.21% and c by 0.49%, and the angles too.", "The r²SCAN+rVV10 gap changes by −15 meV when squeezed and by +14 meV when stretched, so dE/d ln V is 0.72 eV and dE/dP is −38.3 meV per GPa.", "The least direct gap changes by −12 meV when squeezed and by +12 meV when stretched, so its dE/d ln V is 0.59 eV and its dE/dP is −31.6 meV per GPa.", "A slope of under 1 eV in the volume is within the method's error, so even its sign is unsure."]}, "run_times": {"this_property": ["r²SCAN+rVV10 relaxation in a fixed cell, 11 runs (64 atoms, 72 k-points): from 29 s (1 step) to 2.2 min (9 steps) on 16 vCPUs, summing to 15 min.", "r²SCAN+rVV10 single point with band energies, 3 runs (64 atoms, 18 k-points): from 24 s to 28 s (both of those: bands at 53 k-points) on 16 vCPUs, summing to 78 s.", "Together these used 4.3 vCPU-hours."]}}